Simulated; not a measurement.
{"formula": "Y5Si4", "space_group": "P2_1/c", "property": "core-level shift in X-ray photoemission", "of": {"line": "Si 2p", "reference": "silicon, in space group 227"}, "method": {"name": "r²SCAN without spin–orbit coupling, with a core electron lifted to the Fermi level on one atom in a supercell of 72 atoms, and the valence electrons relaxed (ΔSCF). Our own script subtracts the reference crystal's result", "program": "VASP 6.6.1, with our DFT code and pydefect 0.10.1 for a charged supercell's images", "known_error": "Our only tests on magnets were ten lines of Fe, Co, Ni, NiO, Co₃Sn₂S₂, CuBi₂O₄ and VN (to which r²SCAN gives moments), of which divalent Cu's lay 1.5 eV below the measured one, and the others from 0.7 below to 0.4 above, while in ionic oxides without moments most lines were about 1 eV too high."}, "notes": ["The reference is counted from its valence band's top, so the shift is higher than it would be from its Fermi level, by up to its gap. The reference's hole is corrected for its periodic images, and that is subtracted with it.", "The sites of Si are numbered as the structure lists them, and a value without a site is the mean over its atoms.", "A positive shift is a higher binding energy than the reference's. The initial-state part is from the level's depth in the ground state, and the screening part is positive where the hole is screened less well than in the reference. Satellites, vibrations and surfaces are left out.", "The level's depth is from the crystal's own cell, and the screening part from two runs of the supercell with the same settings, with the hole and without. There the hole's atom is a species of its own, and the others may have softer PAW files.", "The reference was calculated at its measured structure."], "caution": "The crystal's structure or ground state is in some doubt; see the notes after the results.", "structure": {"cell": {"a": 14.674, "b": 7.678, "c": 7.537, "beta": 94.38}, "sites": [["Y", "4e", 0.1018, 0.1791, 0.489], ["Y", "4e", 0.118, 0.6632, 0.6389], ["Y", "4e", 0.2461, 0.0037, 0.8238], ["Y", "4e", 0.3786, 0.6783, 0.6735], ["Y", "4e", 0.3984, 0.1841, 0.5243], ["Si", "4e", 0.0439, 0.5315, 0.2881], ["Si", "4e", 0.2521, 0.1284, 0.2105], ["Si", "4e", 0.2518, 0.6088, 0.9509], ["Si", "4e", 0.4583, 0.5266, 0.3572]], "relaxed_in": "r²SCAN", "starting_structure": "a calculated one from the Materials Project"}, "values": {"binding_energy_from_the_fermi_level_eV": 97.98, "binding_energy_shift_eV": -0.81, "initial_state_part_eV": -0.39, "screening_part_eV": -0.42, "binding_energy_from_the_fermi_level_by_site_eV": {"Si1": 97.56, "Si2": 98.12, "Si3": 98.01, "Si4": 98.22}, "binding_energy_shift_by_site_eV": {"Si1": -1.23, "Si2": -0.67, "Si3": -0.78, "Si4": -0.57}, "initial_state_part_by_site_eV": {"Si1": -0.76, "Si2": -0.27, "Si3": -0.36, "Si4": -0.18}, "screening_part_by_site_eV": {"Si1": -0.47, "Si2": -0.4, "Si3": -0.43, "Si4": -0.39}, "counted_from": "the Fermi level", "reference_counted_from": "the valence band's top"}, "ground_state": {"method": "r²SCAN", "program": "our DFT code", "energy_above_hull_meV_per_atom": 11, "magnetic_order": "ferromagnetic"}, "notes_on_the_results": {"notes": ["The spins were started in the crystal's ferromagnetic order. The reference, silicon, is calculated with no moments allowed, so any shift includes what the moments themselves do.", "The remaining notes are on the crystal's structure and ground state.", "DFT often gives a metal weak moments that the real one lacks, so this one's may not be real."]}, "run_times": {"this_property": ["Our DFT code, r²SCAN DFPT permittivity and Born charges with their ground state (2 atoms, 9×9×9 k-mesh, further k-points of its own for the field's response): 3 s on 4 vCPUs (AMD EPYC).", "pydefect, image-charge correction: 2 s on 4 vCPUs (AMD EPYC).", "Its runs, timed or not, include those on its reference."]}}